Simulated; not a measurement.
{"material": "amorphous Sc₀.₉Nd₀.₁O₁.₅ on GaN", "family": "amorphous insulators on GaN and silicon carbide", "design": {"channel": "GaN", "host": "Sc", "guest": "Nd", "share": 0.1, "nitrogen": 0}, "what": "one periodic stack of amorphous Sc₀.₉Nd₀.₁O₁.₅ and GaN(0001), with two interfaces", "formula": "Ga120Nd4Sc40H18N120O75", "method": "Quenched from the melt with the learned potential PET-MAD, and partly relaxed in r²SCAN (our DFT code) with the channel's inner planes held. The barriers use this stack's line-up, HSE06 edges for the channel, and dielectric-dependent PBE0 edges for the vibrating glass. The channel is two mirrored halves, whose backs are capped with hydrogen and face each other across a gap.", "check_against_measurements": {"summary": "Barriers for holes were compared with 18 photoemission values from three groups, mostly of simple oxides on GaN. A change of insulator within one group's values was 0.63 eV off, against 1.03 eV for predicting no change, but among the metal oxides alone it was hardly better than predicting no change. Barriers for electrons failed the same check (1.6 eV off, no better than no change), and oxynitrides, the interface's own dipole and the other properties are unchecked.", "properties": {"barrier for holes": {"bar": "missed, with an error in a change of 0.63 eV, where 0.5 was allowed and predicting no change gives 1.03", "least_change_taken_as_resolved": "0.65 eV"}}, "failed": {"barrier for electrons": "an error in a change of 1.63 eV, against a bar of 0.50 and 1.60 for predicting no change"}}, "known_limit": "Against 12 measured cases on GaN and SiC, ten of this method's conduction edges were within about 0.8 eV, as often high as low. MgO's was about 3 eV too low, and that of an oxide of Al and Ti 1.5 eV too high. So a change in the barrier for electrons between insulators was no better than predicting none. Where our DFT code holds a lanthanide's 4f shell in the core, it uses pslibrary's PAW files with an added f projector. That projector was set by agreement with VASP, so a repeat in VASP isn't wholly independent.", "caveats": ["The learned potential treated Nd as La. DFT has Nd with its 4f shell in the core, so the edges leave out any 4f levels.", "By our own rule, a cell is partly crystallised if its cations' strongest Bragg peak is over half a perfect crystal's. Glassy ones have 0.15 to 0.4 of it, and some lie between.", "The hybrid's gaps of these glasses can miss those of real films by about 2 eV either way. Silica's is 9.9 eV against a measured 8.9 (Afanas'ev and Stesmans, 2000), and MgO's barriers on GaN are 2.3 eV for holes and 0.1 for electrons, against a measured 1.2 and 2.8 (Supardan and colleagues, 2019)."], "quench_ps": 13.8, "partly_crystallised": false, "strongest_bragg_peak_of_the_cations": 0.234, "barriers_ev": {"electrons": 1.375, "holes": 1.304}, "r2scan_gap_at_one_k_point_ev": 2.312, "largest_force_left_ev_angstrom": 0.034, "structure_from_learned_potential": {"lattice_angstrom": [[9.567, 5.524, 0.0], [-9.567, 5.524, 0.0], [0.0, 0.0, 45.646]], "sites_fractional": [["Ga", 0.9965, 0.5013, 0.6159], ["Ga", 0.1628, 0.8349, 0.6149], ["Ga", 0.9991, 0.0032, 0.6157], ["Ga", 0.1669, 0.3357, 0.6168], ["Ga", 0.3309, 0.6663, 0.6182], ["Ga", 0.3325, 0.1689, 0.6141], ["Ga", 0.4988, 0.4989, 0.6114], ["Ga", 0.6636, 0.8317, 0.6146], ["Ga", 0.4995, 0.0006, 0.614], ["Ga", 0.6646, 0.3333, 0.6136], ["Ga", 0.8293, 0.6668, 0.6149], ["Ga", 0.832, 0.1656, 0.614], ["N", 0.165, 0.6678, 0.6023], ["N", 0.3314, 0.0005, 0.601], ["N", 0.1659, 0.1692, 0.6009], ["N", 0.3301, 0.5026, 0.6014], ["N", 0.4958, 0.8312, 0.6014], ["N", 0.4983, 0.3309, 0.5993], ["N", 0.6655, 0.6683, 0.5996], ["N", 0.8315, 0.9988, 0.601], ["N", 0.666, 0.1654, 0.6], ["N", 0.8311, 0.5013, 0.6005], ["N", 0.9972, 0.835, 0.6014], ["N", 0.9996, 0.3348, 0.6017], ["Ga", 0.1668, 0.6666, 0.5587], ["Ga", 0.333, 0.0, 0.5579], ["Ga", 0.1665, 0.1673, 0.5582], ["Ga", 0.3319, 0.5006, 0.5583], ["Ga", 0.499, 0.8323, 0.5583], ["Ga", 0.4998, 0.3325, 0.557], ["Ga", 0.6672, 0.6675, 0.5574], ["Ga", 0.8334, 0.9997, 0.558], ["Ga", 0.6667, 0.1663, 0.5575], ["Ga", 0.8333, 0.5004, 0.5579], ["Ga", 0.9995, 0.8336, 0.5582], ["Ga", 0.0005, 0.3339, 0.5585], ["N", 0.0, 0.5, 0.5438], ["N", 0.1667, 0.8333, 0.5438], ["N", 0.0, 0.0, 0.5438], ["N", 0.1667, 0.3333, 0.5438], ["N", 0.3333, 0.6667, 0.5438], ["N", 0.3333, 0.1667, 0.5438], ["N", 0.5, 0.5, 0.5438], ["N", 0.6667, 0.8333, 0.5438], ["N", 0.5, 0.0, 0.5438], ["N", 0.6667, 0.3333, 0.5438], ["N", 0.8333, 0.6667, 0.5438], ["N", 0.8333, 0.1667, 0.5438], ["Ga", 0.0, 0.5, 0.5009], ["Ga", 0.1667, 0.8333, 0.5009], ["Ga", 0.0, 0.0, 0.5009], ["Ga", 0.1667, 0.3333, 0.5009], ["Ga", 0.3333, 0.6667, 0.5009], ["Ga", 0.3333, 0.1667, 0.5009], ["Ga", 0.5, 0.5, 0.5009], ["Ga", 0.6667, 0.8333, 0.5009], ["Ga", 0.5, 0.0, 0.5009], ["Ga", 0.6667, 0.3333, 0.5009], ["Ga", 0.8333, 0.6667, 0.5009], ["Ga", 0.8333, 0.1667, 0.5009], ["N", 0.1667, 0.6667, 0.4869], ["N", 0.3333, 1.0, 0.4869], ["N", 0.1667, 0.1667, 0.4869], ["N", 0.3333, 0.5, 0.4869], ["N", 0.5, 0.8333, 0.4869], ["N", 0.5, 0.3333, 0.4869], ["N", 0.6667, 0.6667, 0.4869], ["N", 0.8333, 1.0, 0.4869], ["N", 0.6667, 0.1667, 0.4869], ["N", 0.8333, 0.5, 0.4869], ["N", 0.0, 0.8333, 0.4869], ["N", 1.0, 0.3333, 0.4869], ["Ga", 0.1667, 0.6667, 0.444], ["Ga", 0.3333, 1.0, 0.444], ["Ga", 0.1667, 0.1667, 0.444], ["Ga", 0.3333, 0.5, 0.444], ["Ga", 0.5, 0.8333, 0.444], ["Ga", 0.5, 0.3333, 0.444], ["Ga", 0.6667, 0.6667, 0.444], ["Ga", 0.8333, 1.0, 0.444], ["Ga", 0.6667, 0.1667, 0.444], ["Ga", 0.8333, 0.5, 0.444], ["Ga", 0.0, 0.8333, 0.444], ["Ga", 1.0, 0.3333, 0.444], ["N", 0.0, 0.5, 0.43], ["N", 0.1667, 0.8333, 0.43], ["N", 0.0, 0.0, 0.43], ["N", 0.1667, 0.3333, 0.43], ["N", 0.3333, 0.6667, 0.43], ["N", 0.3333, 0.1667, 0.43], ["N", 0.5, 0.5, 0.43], ["N", 0.6667, 0.8333, 0.43], ["N", 0.5, 0.0, 0.43], ["N", 0.6667, 0.3333, 0.43], ["N", 0.8333, 0.6667, 0.43], ["N", 0.8333, 0.1667, 0.43], ["Ga", 0.0, 0.5, 0.3871], ["Ga", 0.1667, 0.8333, 0.3871], ["Ga", 0.0, 0.0, 0.3871], ["Ga", 0.1667, 0.3333, 0.3871], ["Ga", 0.3333, 0.6667, 0.3871], ["Ga", 0.3333, 0.1667, 0.3871], ["Ga", 0.5, 0.5, 0.3871], ["Ga", 0.6667, 0.8333, 0.3871], ["Ga", 0.5, 0.0, 0.3871], ["Ga", 0.6667, 0.3333, 0.3871], ["Ga", 0.8333, 0.6667, 0.3871], ["Ga", 0.8333, 0.1667, 0.3871], ["N", 0.1667, 0.6667, 0.3731], ["N", 0.3333, 1.0, 0.3731], ["N", 0.1667, 0.1667, 0.3731], ["N", 0.3333, 0.5, 0.3731], ["N", 0.5, 0.8333, 0.3731], ["N", 0.5, 0.3333, 0.3731], ["N", 0.6667, 0.6667, 0.3731], ["N", 0.8333, 1.0, 0.3731], ["N", 0.6667, 0.1667, 0.3731], ["N", 0.8333, 0.5, 0.3731], ["N", 0.0, 0.8333, 0.3731], ["N", 1.0, 0.3333, 0.3731], ["H", 0.3333, 1.0, 0.3507], ["H", 0.1667, 0.1667, 0.3507], ["H", 0.3333, 0.5, 0.3507], ["H", 0.5, 0.8333, 0.3507], ["H", 0.6667, 0.6667, 0.3507], ["H", 0.6667, 0.1667, 0.3507], ["H", 0.8333, 0.5, 0.3507], ["H", 0.0, 0.8333, 0.3507], ["H", 1.0, 0.3333, 0.3507], ["Ga", 0.9996, 0.4993, 1.0], ["Ga", 0.1694, 0.8332, 0.9993], ["Ga", 0.9993, 0.0012, 0.9986], ["Ga", 0.1666, 0.3305, 0.0003], ["Ga", 0.338, 0.6669, 0.0019], ["Ga", 0.3329, 0.1624, 0.9992], ["Ga", 0.5029, 0.4964, 0.9985], ["Ga", 0.6686, 0.8322, 0.0004], ["Ga", 0.5028, 0.9995, 0.0017], ["Ga", 0.67, 0.3346, 0.002], ["Ga", 0.838, 0.6676, 0.9975], ["Ga", 0.835, 0.1689, 0.0012], ["N", 0.1676, 0.6659, 0.0139], ["N", 0.3344, 0.9983, 0.0141], ["N", 0.1678, 0.1647, 0.0137], ["N", 0.3365, 0.4975, 0.0135], ["N", 0.5037, 0.8322, 0.0152], ["N", 0.4984, 0.3295, 0.0139], ["N", 0.6698, 0.6649, 0.0129], ["N", 0.8344, 0.0002, 0.0139], ["N", 0.6678, 0.1666, 0.0152], ["N", 0.837, 0.504, 0.0142], ["N", 0.0021, 0.8349, 0.0127], ["N", 0.0015, 0.3348, 0.0146], ["Ga", 0.1666, 0.6668, 0.0568], ["Ga", 0.3333, 0.9999, 0.0568], ["Ga", 0.1668, 0.1661, 0.0565], ["Ga", 0.3342, 0.4993, 0.0566], ["Ga", 0.5009, 0.8332, 0.0575], ["Ga", 0.4993, 0.3327, 0.0567], ["Ga", 0.6674, 0.666, 0.0561], ["Ga", 0.8338, 0.9999, 0.0567], ["Ga", 0.667, 0.1667, 0.0575], ["Ga", 0.8345, 0.5015, 0.0569], ["Ga", 0.0001, 0.8335, 0.056], ["Ga", 0.0004, 0.3339, 0.0571], ["N", 0.0, 0.5, 0.0709], ["N", 0.1667, 0.8333, 0.0709], ["N", 0.0, 0.0, 0.0709], ["N", 0.1667, 0.3333, 0.0709], ["N", 0.3333, 0.6667, 0.0709], ["N", 0.3333, 0.1667, 0.0709], ["N", 0.5, 0.5, 0.0709], ["N", 0.6667, 0.8333, 0.0709], ["N", 0.5, 0.0, 0.0709], ["N", 0.6667, 0.3333, 0.0709], ["N", 0.8333, 0.6667, 0.0709], ["N", 0.8333, 0.1667, 0.0709], ["Ga", 0.0, 0.5, 0.1138], ["Ga", 0.1667, 0.8333, 0.1138], ["Ga", 0.0, 0.0, 0.1138], ["Ga", 0.1667, 0.3333, 0.1138], ["Ga", 0.3333, 0.6667, 0.1138], ["Ga", 0.3333, 0.1667, 0.1138], ["Ga", 0.5, 0.5, 0.1138], ["Ga", 0.6667, 0.8333, 0.1138], ["Ga", 0.5, 0.0, 0.1138], ["Ga", 0.6667, 0.3333, 0.1138], ["Ga", 0.8333, 0.6667, 0.1138], ["Ga", 0.8333, 0.1667, 0.1138], ["N", 0.1667, 0.6667, 0.1278], ["N", 0.3333, 1.0, 0.1278], ["N", 0.1667, 0.1667, 0.1278], ["N", 0.3333, 0.5, 0.1278], ["N", 0.5, 0.8333, 0.1278], ["N", 0.5, 0.3333, 0.1278], ["N", 0.6667, 0.6667, 0.1278], ["N", 0.8333, 1.0, 0.1278], ["N", 0.6667, 0.1667, 0.1278], ["N", 0.8333, 0.5, 0.1278], ["N", 0.0, 0.8333, 0.1278], ["N", 1.0, 0.3333, 0.1278], ["Ga", 0.1667, 0.6667, 0.1707], ["Ga", 0.3333, 1.0, 0.1707], ["Ga", 0.1667, 0.1667, 0.1707], ["Ga", 0.3333, 0.5, 0.1707], ["Ga", 0.5, 0.8333, 0.1707], ["Ga", 0.5, 0.3333, 0.1707], ["Ga", 0.6667, 0.6667, 0.1707], ["Ga", 0.8333, 1.0, 0.1707], ["Ga", 0.6667, 0.1667, 0.1707], ["Ga", 0.8333, 0.5, 0.1707], ["Ga", 0.0, 0.8333, 0.1707], ["Ga", 1.0, 0.3333, 0.1707], ["N", 0.0, 0.5, 0.1847], ["N", 0.1667, 0.8333, 0.1847], ["N", 0.0, 0.0, 0.1847], ["N", 0.1667, 0.3333, 0.1847], ["N", 0.3333, 0.6667, 0.1847], ["N", 0.3333, 0.1667, 0.1847], ["N", 0.5, 0.5, 0.1847], ["N", 0.6667, 0.8333, 0.1847], ["N", 0.5, 0.0, 0.1847], ["N", 0.6667, 0.3333, 0.1847], ["N", 0.8333, 0.6667, 0.1847], ["N", 0.8333, 0.1667, 0.1847], ["Ga", 0.0, 0.5, 0.2276], ["Ga", 0.1667, 0.8333, 0.2276], ["Ga", 0.0, 0.0, 0.2276], ["Ga", 0.1667, 0.3333, 0.2276], ["Ga", 0.3333, 0.6667, 0.2276], ["Ga", 0.3333, 0.1667, 0.2276], ["Ga", 0.5, 0.5, 0.2276], ["Ga", 0.6667, 0.8333, 0.2276], ["Ga", 0.5, 0.0, 0.2276], ["Ga", 0.6667, 0.3333, 0.2276], ["Ga", 0.8333, 0.6667, 0.2276], ["Ga", 0.8333, 0.1667, 0.2276], ["N", 0.1667, 0.6667, 0.2416], ["N", 0.3333, 1.0, 0.2416], ["N", 0.1667, 0.1667, 0.2416], ["N", 0.3333, 0.5, 0.2416], ["N", 0.5, 0.8333, 0.2416], ["N", 0.5, 0.3333, 0.2416], ["N", 0.6667, 0.6667, 0.2416], ["N", 0.8333, 1.0, 0.2416], ["N", 0.6667, 0.1667, 0.2416], ["N", 0.8333, 0.5, 0.2416], ["N", 0.0, 0.8333, 0.2416], ["N", 1.0, 0.3333, 0.2416], ["H", 0.3333, 1.0, 0.264], ["H", 0.1667, 0.1667, 0.264], ["H", 0.3333, 0.5, 0.264], ["H", 0.5, 0.8333, 0.264], ["H", 0.6667, 0.6667, 0.264], ["H", 0.6667, 0.1667, 0.264], ["H", 0.8333, 0.5, 0.264], ["H", 0.0, 0.8333, 0.264], ["H", 1.0, 0.3333, 0.264], ["O", 0.4146, 0.0459, 0.8649], ["Sc", 0.3254, 0.8506, 0.6774], ["O", 0.6613, 0.3079, 0.6534], ["Sc", 0.51, 0.7647, 0.8724], ["O", 0.8736, 0.7665, 0.8028], ["O", 0.9709, 0.4973, 0.6561], ["O", 0.226, 0.6083, 0.7999], ["O", 0.644, 0.6879, 0.8961], ["O", 0.335, 0.0078, 0.7042], ["O", 0.1646, 0.8582, 0.8291], ["O", 0.0385, 0.8859, 0.7111], ["O", 0.0373, 0.603, 0.8643], ["O", 0.5104, 0.1897, 0.81], ["O", 0.6025, 0.1987, 0.9154], ["Sc", 0.8547, 0.1514, 0.8442], ["O", 0.0056, 0.0211, 0.958], ["O", 0.3312, 0.3361, 0.8518], ["Sc", 0.8266, 0.3246, 0.6754], ["O", 0.6534, 0.8218, 0.6555], ["Nd", 0.3736, 0.8917, 0.8119], ["O", 0.265, 0.5213, 0.7413], ["O", 0.3289, 0.7524, 0.8569], ["O", 0.2572, 0.13, 0.8178], ["O", 0.847, 0.4865, 0.9079], ["O", 0.515, 0.8922, 0.907], ["Sc", 0.5163, 0.9988, 0.7396], ["Sc", 0.3661, 0.1841, 0.7803], ["O", 0.8144, 0.6687, 0.6552], ["O", 0.6638, 0.9555, 0.8486], ["Sc", 0.8294, 0.3131, 0.7379], ["O", 0.1767, 0.3348, 0.6575], ["O", 0.7482, 0.2471, 0.8579], ["Sc", 0.8946, 0.6012, 0.7859], ["Sc", 0.7109, 0.2839, 0.7991], ["O", 0.4894, 0.3138, 0.7049], ["O", 0.4616, 0.5455, 0.7026], ["Sc", 0.1542, 0.2353, 0.8256], ["O", 0.1358, 0.1432, 0.908], ["O", 0.1559, 0.3252, 0.7882], ["Sc", 0.5075, 0.1758, 0.6803], ["O", 0.1995, 0.7165, 0.7136], ["O", 0.5074, 0.4902, 0.6511], ["O", 0.5072, 0.9778, 0.9619], ["O", 0.8785, 0.4729, 0.8174], ["Sc", 0.0059, 0.1829, 0.6823], ["O", 0.4972, 0.9985, 0.6551], ["Sc", 0.1498, 0.0049, 0.9349], ["Sc", 0.04, 0.4192, 0.8042], ["Nd", 0.438, 0.615, 0.7835], ["O", 0.7139, 0.443, 0.7695], ["O", 0.1605, 0.8499, 0.6566], ["Nd", 0.8512, 0.8814, 0.7402], ["O", 0.1471, 0.3308, 0.9603], ["O", 0.0827, 0.7595, 0.7677], ["O", 0.8321, 0.1585, 0.6554], ["O", 0.3353, 0.6702, 0.9613], ["O", 0.5274, 0.491, 0.9582], ["O", 0.1907, 0.6654, 0.913], ["Sc", 0.6427, 0.6536, 0.6748], ["O", 0.9823, 0.4717, 0.7642], ["Sc", 0.6665, 0.9837, 0.6803], ["O", 0.0877, 0.8461, 0.9049], ["Sc", 0.1711, 0.5066, 0.9413], ["Sc", 0.9991, 0.1795, 0.9314], ["O", 0.6752, 0.8306, 0.9591], ["Sc", 0.1909, 0.9233, 0.7401], ["Sc", 0.3504, 0.6372, 0.7026], ["O", 0.4559, 0.3623, 0.902], ["O", 0.5633, 0.6719, 0.8354], ["O", 0.338, 0.1745, 0.6557], ["O", 0.4084, 0.8061, 0.766], ["O", 0.0187, 0.0306, 0.6561], ["Sc", 0.3578, 0.3561, 0.6786], ["Sc", 0.1745, 0.5382, 0.8729], ["O", 0.8307, 0.1714, 0.9606], ["Sc", 0.0688, 0.9378, 0.8061], ["Sc", 0.439, 0.223, 0.8479], ["Sc", 0.599, 0.083, 0.8818], ["O", 0.3731, 0.0222, 0.7638], ["O", 0.6489, 0.1417, 0.704], ["Sc", 0.7434, 0.8385, 0.819], ["O", 0.3218, 0.6773, 0.6594], ["O", 0.4086, 0.3711, 0.7617], ["Sc", 0.6708, 0.9913, 0.9389], ["O", 0.7417, 0.6617, 0.7168], ["O", 0.954, 0.3028, 0.7078], ["Sc", 0.8243, 0.4543, 0.8625], ["O", 0.365, 0.554, 0.884], ["O", 0.138, 0.0445, 0.7657], ["O", 0.1043, 0.3777, 0.9065], ["O", 0.6698, 0.1617, 0.7623], ["Sc", 0.3457, 0.827, 0.9381], ["O", 0.963, 0.038, 0.8269], ["O", 0.8106, 0.121, 0.9074], ["Sc", 0.2172, 0.32, 0.746], ["Sc", 0.9967, 0.6615, 0.9294], ["Sc", 0.6237, 0.4579, 0.731], ["Sc", 0.5394, 0.5228, 0.8685], ["Sc", 0.796, 0.3157, 0.9326], ["O", 0.1786, 0.2065, 0.7071], ["Sc", 0.268, 0.3361, 0.8935], ["O", 0.8261, 0.0051, 0.7065], ["O", 0.8498, 0.6796, 0.9561], ["O", 0.7916, 0.4342, 0.711], ["Sc", 0.1766, 0.8048, 0.87], ["Sc", 0.6723, 0.6673, 0.9383], ["O", 0.6686, 0.8124, 0.7797], ["Nd", 0.9587, 0.657, 0.69], ["O", 0.0694, 0.346, 0.8459], ["O", 0.8573, 0.224, 0.8057], ["O", 0.9981, 0.5001, 0.9584], ["O", 0.6813, 0.3441, 0.9622], ["Sc", 0.1649, 0.0208, 0.6788], ["O", 0.6294, 0.4205, 0.8527], ["O", 0.3323, 0.1512, 0.9579], ["Sc", 0.5081, 0.2986, 0.938], ["O", 0.4931, 0.849, 0.7061], ["O", 0.1775, 0.8381, 0.9582], ["Sc", 0.1808, 0.6434, 0.7565]]}, "structure_after_r2scan": {"lattice_angstrom": [[9.567, 5.524, 0.0], [-9.567, 5.524, 0.0], [0.0, 0.0, 45.646]], "sites_fractional": [["Ga", 0.997, 0.5018, 0.6159], ["Ga", 0.1626, 0.8343, 0.6151], ["Ga", 0.9997, 0.0034, 0.6159], ["Ga", 0.1673, 0.3354, 0.6167], ["Ga", 0.331, 0.6661, 0.6186], ["Ga", 0.3328, 0.169, 0.6144], ["Ga", 0.4996, 0.4992, 0.6116], ["Ga", 0.6636, 0.832, 0.6147], ["Ga", 0.4996, 0.0005, 0.6145], ["Ga", 0.6646, 0.3323, 0.6138], ["Ga", 0.8295, 0.6666, 0.6147], ["Ga", 0.8323, 0.1653, 0.6142], ["N", 0.1659, 0.6679, 0.6023], ["N", 0.3315, 0.0003, 0.6013], ["N", 0.1665, 0.1692, 0.6008], ["N", 0.331, 0.5028, 0.6014], ["N", 0.4958, 0.8312, 0.6015], ["N", 0.4988, 0.3311, 0.5995], ["N", 0.666, 0.6687, 0.5997], ["N", 0.8319, 0.9987, 0.6011], ["N", 0.6662, 0.1648, 0.6001], ["N", 0.8309, 0.5008, 0.6005], ["N", 0.9976, 0.8352, 0.6014], ["N", 0.9998, 0.335, 0.6018], ["Ga", 0.1671, 0.6668, 0.5588], ["Ga", 0.3331, 0.0001, 0.5582], ["Ga", 0.1666, 0.1674, 0.5582], ["Ga", 0.332, 0.5007, 0.5584], ["Ga", 0.4988, 0.8323, 0.5585], ["Ga", 0.4999, 0.3325, 0.5572], ["Ga", 0.6673, 0.6676, 0.5574], ["Ga", 0.8334, 0.9997, 0.5581], ["Ga", 0.6666, 0.1662, 0.5577], ["Ga", 0.8332, 0.5003, 0.558], ["Ga", 0.9997, 0.8339, 0.5583], ["Ga", 0.0005, 0.3339, 0.5586], ["N", 0.0, 0.5, 0.5438], ["N", 0.1667, 0.8333, 0.5438], ["N", 0.0, 0.0, 0.5438], ["N", 0.1667, 0.3333, 0.5438], ["N", 0.3333, 0.6667, 0.5438], ["N", 0.3333, 0.1667, 0.5438], ["N", 0.5, 0.5, 0.5438], ["N", 0.6667, 0.8333, 0.5438], ["N", 0.5, 0.0, 0.5438], ["N", 0.6667, 0.3333, 0.5438], ["N", 0.8333, 0.6667, 0.5438], ["N", 0.8333, 0.1667, 0.5438], ["Ga", 0.0, 0.5, 0.5009], ["Ga", 0.1667, 0.8333, 0.5009], ["Ga", 0.0, 0.0, 0.5009], ["Ga", 0.1667, 0.3333, 0.5009], ["Ga", 0.3333, 0.6667, 0.5009], ["Ga", 0.3333, 0.1667, 0.5009], ["Ga", 0.5, 0.5, 0.5009], ["Ga", 0.6667, 0.8333, 0.5009], ["Ga", 0.5, 0.0, 0.5009], ["Ga", 0.6667, 0.3333, 0.5009], ["Ga", 0.8333, 0.6667, 0.5009], ["Ga", 0.8333, 0.1667, 0.5009], ["N", 0.1667, 0.6667, 0.4869], ["N", 0.3333, 1.0, 0.4869], ["N", 0.1667, 0.1667, 0.4869], ["N", 0.3333, 0.5, 0.4869], ["N", 0.5, 0.8333, 0.4869], ["N", 0.5, 0.3333, 0.4869], ["N", 0.6667, 0.6667, 0.4869], ["N", 0.8333, 1.0, 0.4869], ["N", 0.6667, 0.1667, 0.4869], ["N", 0.8333, 0.5, 0.4869], ["N", 0.0, 0.8333, 0.4869], ["N", 1.0, 0.3333, 0.4869], ["Ga", 0.1667, 0.6667, 0.444], ["Ga", 0.3333, 1.0, 0.444], ["Ga", 0.1667, 0.1667, 0.444], ["Ga", 0.3333, 0.5, 0.444], ["Ga", 0.5, 0.8333, 0.444], ["Ga", 0.5, 0.3333, 0.444], ["Ga", 0.6667, 0.6667, 0.444], ["Ga", 0.8333, 1.0, 0.444], ["Ga", 0.6667, 0.1667, 0.444], ["Ga", 0.8333, 0.5, 0.444], ["Ga", 0.0, 0.8333, 0.444], ["Ga", 1.0, 0.3333, 0.444], ["N", 0.0, 0.5, 0.43], ["N", 0.1667, 0.8333, 0.43], ["N", 0.0, 0.0, 0.43], ["N", 0.1667, 0.3333, 0.43], ["N", 0.3333, 0.6667, 0.43], ["N", 0.3333, 0.1667, 0.43], ["N", 0.5, 0.5, 0.43], ["N", 0.6667, 0.8333, 0.43], ["N", 0.5, 0.0, 0.43], ["N", 0.6667, 0.3333, 0.43], ["N", 0.8333, 0.6667, 0.43], ["N", 0.8333, 0.1667, 0.43], ["Ga", 0.0, 0.5, 0.3871], ["Ga", 0.1667, 0.8333, 0.3871], ["Ga", 0.0, 0.0, 0.3871], ["Ga", 0.1667, 0.3333, 0.3871], ["Ga", 0.3333, 0.6667, 0.3871], ["Ga", 0.3333, 0.1667, 0.3871], ["Ga", 0.5, 0.5, 0.3871], ["Ga", 0.6667, 0.8333, 0.3871], ["Ga", 0.5, 0.0, 0.3871], ["Ga", 0.6667, 0.3333, 0.3871], ["Ga", 0.8333, 0.6667, 0.3871], ["Ga", 0.8333, 0.1667, 0.3871], ["N", 0.1667, 0.6667, 0.3731], ["N", 0.3333, 1.0, 0.3731], ["N", 0.1667, 0.1667, 0.3731], ["N", 0.3333, 0.5, 0.3731], ["N", 0.5, 0.8333, 0.3731], ["N", 0.5, 0.3333, 0.3731], ["N", 0.6667, 0.6667, 0.3731], ["N", 0.8333, 1.0, 0.3731], ["N", 0.6667, 0.1667, 0.3731], ["N", 0.8333, 0.5, 0.3731], ["N", 0.0, 0.8333, 0.3731], ["N", 1.0, 0.3333, 0.3731], ["H", 0.3333, 1.0, 0.3507], ["H", 0.1667, 0.1667, 0.3507], ["H", 0.3333, 0.5, 0.3507], ["H", 0.5, 0.8333, 0.3507], ["H", 0.6667, 0.6667, 0.3507], ["H", 0.6667, 0.1667, 0.3507], ["H", 0.8333, 0.5, 0.3507], ["H", 0.0, 0.8333, 0.3507], ["H", 1.0, 0.3333, 0.3507], ["Ga", 0.9998, 0.4999, 0.9999], ["Ga", 0.1693, 0.8334, 0.9991], ["Ga", 0.9994, 0.0015, 0.9983], ["Ga", 0.1662, 0.3306, 1.0], ["Ga", 0.3377, 0.6668, 0.0016], ["Ga", 0.3325, 0.1625, 0.9989], ["Ga", 0.5026, 0.4968, 0.9982], ["Ga", 0.6681, 0.832, 1.0], ["Ga", 0.5025, 0.9993, 0.0012], ["Ga", 0.6693, 0.3356, 0.0022], ["Ga", 0.8379, 0.6682, 0.9973], ["Ga", 0.8351, 0.1696, 0.0003], ["N", 0.1678, 0.6663, 0.0138], ["N", 0.3346, 0.9987, 0.0139], ["N", 0.1676, 0.165, 0.0135], ["N", 0.3363, 0.4976, 0.0133], ["N", 0.5035, 0.8322, 0.015], ["N", 0.4979, 0.3299, 0.0138], ["N", 0.6698, 0.6653, 0.0128], ["N", 0.8341, 0.0009, 0.0134], ["N", 0.6682, 0.1672, 0.0146], ["N", 0.8372, 0.5046, 0.0141], ["N", 0.0022, 0.8353, 0.0125], ["N", 0.001, 0.3348, 0.0143], ["Ga", 0.1665, 0.6668, 0.0567], ["Ga", 0.3333, 1.0, 0.0567], ["Ga", 0.1668, 0.1662, 0.0564], ["Ga", 0.334, 0.4993, 0.0564], ["Ga", 0.5008, 0.8333, 0.0573], ["Ga", 0.4989, 0.3328, 0.0566], ["Ga", 0.6673, 0.6662, 0.0561], ["Ga", 0.8337, 0.0002, 0.0565], ["Ga", 0.667, 0.1665, 0.0572], ["Ga", 0.8345, 0.5017, 0.0568], ["Ga", 0.0, 0.8336, 0.0559], ["Ga", 0.0001, 0.3338, 0.0569], ["N", 0.0, 0.5, 0.0709], ["N", 0.1667, 0.8333, 0.0709], ["N", 0.0, 0.0, 0.0709], ["N", 0.1667, 0.3333, 0.0709], ["N", 0.3333, 0.6667, 0.0709], ["N", 0.3333, 0.1667, 0.0709], ["N", 0.5, 0.5, 0.0709], ["N", 0.6667, 0.8333, 0.0709], ["N", 0.5, 0.0, 0.0709], ["N", 0.6667, 0.3333, 0.0709], ["N", 0.8333, 0.6667, 0.0709], ["N", 0.8333, 0.1667, 0.0709], ["Ga", 0.0, 0.5, 0.1138], ["Ga", 0.1667, 0.8333, 0.1138], ["Ga", 0.0, 0.0, 0.1138], ["Ga", 0.1667, 0.3333, 0.1138], ["Ga", 0.3333, 0.6667, 0.1138], ["Ga", 0.3333, 0.1667, 0.1138], ["Ga", 0.5, 0.5, 0.1138], ["Ga", 0.6667, 0.8333, 0.1138], ["Ga", 0.5, 0.0, 0.1138], ["Ga", 0.6667, 0.3333, 0.1138], ["Ga", 0.8333, 0.6667, 0.1138], ["Ga", 0.8333, 0.1667, 0.1138], ["N", 0.1667, 0.6667, 0.1278], ["N", 0.3333, 1.0, 0.1278], ["N", 0.1667, 0.1667, 0.1278], ["N", 0.3333, 0.5, 0.1278], ["N", 0.5, 0.8333, 0.1278], ["N", 0.5, 0.3333, 0.1278], ["N", 0.6667, 0.6667, 0.1278], ["N", 0.8333, 1.0, 0.1278], ["N", 0.6667, 0.1667, 0.1278], ["N", 0.8333, 0.5, 0.1278], ["N", 0.0, 0.8333, 0.1278], ["N", 1.0, 0.3333, 0.1278], ["Ga", 0.1667, 0.6667, 0.1707], ["Ga", 0.3333, 1.0, 0.1707], ["Ga", 0.1667, 0.1667, 0.1707], ["Ga", 0.3333, 0.5, 0.1707], ["Ga", 0.5, 0.8333, 0.1707], ["Ga", 0.5, 0.3333, 0.1707], ["Ga", 0.6667, 0.6667, 0.1707], ["Ga", 0.8333, 1.0, 0.1707], ["Ga", 0.6667, 0.1667, 0.1707], ["Ga", 0.8333, 0.5, 0.1707], ["Ga", 0.0, 0.8333, 0.1707], ["Ga", 1.0, 0.3333, 0.1707], ["N", 0.0, 0.5, 0.1847], ["N", 0.1667, 0.8333, 0.1847], ["N", 0.0, 0.0, 0.1847], ["N", 0.1667, 0.3333, 0.1847], ["N", 0.3333, 0.6667, 0.1847], ["N", 0.3333, 0.1667, 0.1847], ["N", 0.5, 0.5, 0.1847], ["N", 0.6667, 0.8333, 0.1847], ["N", 0.5, 0.0, 0.1847], ["N", 0.6667, 0.3333, 0.1847], ["N", 0.8333, 0.6667, 0.1847], ["N", 0.8333, 0.1667, 0.1847], ["Ga", 0.0, 0.5, 0.2276], ["Ga", 0.1667, 0.8333, 0.2276], ["Ga", 0.0, 0.0, 0.2276], ["Ga", 0.1667, 0.3333, 0.2276], ["Ga", 0.3333, 0.6667, 0.2276], ["Ga", 0.3333, 0.1667, 0.2276], ["Ga", 0.5, 0.5, 0.2276], ["Ga", 0.6667, 0.8333, 0.2276], ["Ga", 0.5, 0.0, 0.2276], ["Ga", 0.6667, 0.3333, 0.2276], ["Ga", 0.8333, 0.6667, 0.2276], ["Ga", 0.8333, 0.1667, 0.2276], ["N", 0.1667, 0.6667, 0.2416], ["N", 0.3333, 1.0, 0.2416], ["N", 0.1667, 0.1667, 0.2416], ["N", 0.3333, 0.5, 0.2416], ["N", 0.5, 0.8333, 0.2416], ["N", 0.5, 0.3333, 0.2416], ["N", 0.6667, 0.6667, 0.2416], ["N", 0.8333, 1.0, 0.2416], ["N", 0.6667, 0.1667, 0.2416], ["N", 0.8333, 0.5, 0.2416], ["N", 0.0, 0.8333, 0.2416], ["N", 1.0, 0.3333, 0.2416], ["H", 0.3333, 1.0, 0.264], ["H", 0.1667, 0.1667, 0.264], ["H", 0.3333, 0.5, 0.264], ["H", 0.5, 0.8333, 0.264], ["H", 0.6667, 0.6667, 0.264], ["H", 0.6667, 0.1667, 0.264], ["H", 0.8333, 0.5, 0.264], ["H", 0.0, 0.8333, 0.264], ["H", 1.0, 0.3333, 0.264], ["O", 0.4141, 0.0424, 0.865], ["Sc", 0.3247, 0.8497, 0.678], ["O", 0.6595, 0.3042, 0.6534], ["Sc", 0.513, 0.7624, 0.8726], ["O", 0.8751, 0.752, 0.802], ["O", 0.9718, 0.5002, 0.6559], ["O", 0.2268, 0.5851, 0.8013], ["O", 0.6393, 0.6832, 0.8954], ["O", 0.3282, 0.0078, 0.7022], ["O", 0.176, 0.8517, 0.8286], ["O", 0.0401, 0.8799, 0.7112], ["O", 0.0376, 0.5937, 0.8629], ["O", 0.509, 0.1691, 0.8096], ["O", 0.6072, 0.1978, 0.9163], ["Sc", 0.8532, 0.1383, 0.8482], ["O", 0.0054, 0.0193, 0.9577], ["O", 0.3296, 0.3244, 0.8504], ["Sc", 0.8284, 0.3272, 0.6754], ["O", 0.6532, 0.8229, 0.6555], ["Nd", 0.395, 0.9036, 0.8156], ["O", 0.2743, 0.5247, 0.7425], ["O", 0.3325, 0.7498, 0.8571], ["O", 0.2575, 0.1183, 0.8162], ["O", 0.8479, 0.4895, 0.9076], ["O", 0.5142, 0.8893, 0.9072], ["Sc", 0.5304, 0.9877, 0.7429], ["Sc", 0.3646, 0.1719, 0.7786], ["O", 0.8151, 0.6693, 0.655], ["O", 0.6495, 0.9523, 0.8489], ["Sc", 0.8275, 0.3125, 0.7379], ["O", 0.178, 0.3344, 0.6571], ["O", 0.7506, 0.2429, 0.8594], ["Sc", 0.8948, 0.5858, 0.7855], ["Sc", 0.713, 0.2681, 0.8003], ["O", 0.4919, 0.3161, 0.7049], ["O", 0.4638, 0.5473, 0.7024], ["Sc", 0.1465, 0.2143, 0.8244], ["O", 0.1348, 0.1387, 0.9074], ["O", 0.1386, 0.2988, 0.7867], ["Sc", 0.5069, 0.1734, 0.6812], ["O", 0.2051, 0.7233, 0.7161], ["O", 0.5092, 0.4929, 0.6511], ["O", 0.5063, 0.9764, 0.9615], ["O", 0.8757, 0.4593, 0.8174], ["Sc", 0.0078, 0.1845, 0.6828], ["O", 0.4972, 0.9967, 0.6556], ["Sc", 0.1488, 0.0025, 0.9345], ["Sc", 0.0371, 0.4017, 0.8049], ["Nd", 0.4446, 0.6132, 0.7854], ["O", 0.7182, 0.423, 0.7676], ["O", 0.1584, 0.846, 0.6566], ["Nd", 0.8593, 0.8785, 0.7397], ["O", 0.1449, 0.3296, 0.9601], ["O", 0.0854, 0.7524, 0.7696], ["O", 0.8324, 0.1587, 0.6556], ["O", 0.3335, 0.6672, 0.961], ["O", 0.5259, 0.4912, 0.9579], ["O", 0.191, 0.6638, 0.9122], ["Sc", 0.6446, 0.6559, 0.6751], ["O", 0.9869, 0.4644, 0.7652], ["Sc", 0.6696, 0.9856, 0.681], ["O", 0.0882, 0.8427, 0.9045], ["Sc", 0.1696, 0.5042, 0.9407], ["Sc", 0.999, 0.1765, 0.9305], ["O", 0.6737, 0.8293, 0.9587], ["Sc", 0.1957, 0.9064, 0.7388], ["Sc", 0.3527, 0.6387, 0.7036], ["O", 0.4536, 0.3591, 0.9014], ["O", 0.5669, 0.669, 0.8339], ["O", 0.3389, 0.1759, 0.6557], ["O", 0.4174, 0.8031, 0.7709], ["O", 0.0192, 0.0307, 0.656], ["Sc", 0.359, 0.3571, 0.6785], ["Sc", 0.1747, 0.5304, 0.8714], ["O", 0.8301, 0.1734, 0.9594], ["Sc", 0.0758, 0.9179, 0.8039], ["Sc", 0.4372, 0.2165, 0.8464], ["Sc", 0.5957, 0.0792, 0.8823], ["O", 0.3821, 0.0172, 0.7613], ["O", 0.6509, 0.1429, 0.705], ["Sc", 0.7541, 0.8308, 0.8171], ["O", 0.3216, 0.6765, 0.6599], ["O", 0.4112, 0.3681, 0.7633], ["Sc", 0.672, 0.991, 0.9382], ["O", 0.7478, 0.6618, 0.7166], ["O", 0.9533, 0.3035, 0.7077], ["Sc", 0.8222, 0.4483, 0.8624], ["O", 0.3644, 0.5461, 0.8816], ["O", 0.1431, 0.0305, 0.7646], ["O", 0.1046, 0.3746, 0.9059], ["O", 0.6857, 0.1502, 0.7636], ["Sc", 0.3457, 0.8245, 0.9379], ["O", 0.9578, 0.0194, 0.827], ["O", 0.8139, 0.1027, 0.9051], ["Sc", 0.2234, 0.3228, 0.7465], ["Sc", 0.9975, 0.6629, 0.9296], ["Sc", 0.6294, 0.4571, 0.7307], ["Sc", 0.5363, 0.5168, 0.8675], ["Sc", 0.797, 0.3242, 0.9341], ["O", 0.1807, 0.2103, 0.7073], ["Sc", 0.265, 0.3298, 0.8916], ["O", 0.8281, 0.0027, 0.7066], ["O", 0.8488, 0.6797, 0.9559], ["O", 0.7963, 0.4383, 0.71], ["Sc", 0.1766, 0.7949, 0.8699], ["Sc", 0.6706, 0.6659, 0.9379], ["O", 0.6788, 0.8046, 0.7777], ["Nd", 0.9569, 0.6581, 0.6891], ["O", 0.0737, 0.3322, 0.8466], ["O", 0.8552, 0.208, 0.8091], ["O", 0.9969, 0.4996, 0.9581], ["O", 0.6791, 0.3496, 0.9624], ["Sc", 0.1649, 0.02, 0.6794], ["O", 0.6257, 0.4123, 0.8513], ["O", 0.3313, 0.1502, 0.9576], ["Sc", 0.5058, 0.2971, 0.9375], ["O", 0.4949, 0.8484, 0.7071], ["O", 0.1767, 0.8361, 0.958], ["Sc", 0.1868, 0.6376, 0.7601]]}, "definitions": "The barrier for holes is the channel's valence edge less the insulator's, and that for electrons is the insulator's conduction edge less the channel's. By our own rule, the glass's valence edge passes over one filled level for every 20 anions, which in oxides usually puts it 0.2 to 0.7 eV under the highest, and with nitrogen can put it further. Its conduction edge passes over up to as many empty levels that are spread over fewer than ten atoms.", "run_times": ["r²SCAN and HSE06 on the channel's crystal in our DFT code (4 atoms): 11 s on 16 vCPUs (Intel Xeon).", "melt, quench and vibrations of the glass with PET-MAD, 6 runs (105 atoms): 1,794 to 2,549 s each on 4 vCPUs (AMD EPYC).", "r²SCAN relaxation of the glass in our DFT code, 6 runs (105 atoms): 248 to 727 s each on 16 vCPUs (Intel Xeon).", "levels of the glass in our DFT code, once with HSE06 and twice with dielectric-dependent PBE0, 6 runs (105 atoms): 400 to 951 s each on 16 vCPUs (Intel Xeon).", "melt and quench of the insulator on the channel with PET-MAD, 10 runs (287 atoms): 854 to 2,397 s each on 16 vCPUs (AMD EPYC, Intel Xeon).", "r²SCAN relaxation of the stack in our DFT code, 10 runs (377 atoms): 434 to 1,549 s each on 16 vCPUs (Intel Xeon)."]}